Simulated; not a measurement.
{"formula": "Bi2SnSe4", "space_group": "R-3m", "property": "one free layer's structure and bands, and the energy to peel it off the crystal", "method": {"name": "r²SCAN+rVV10, with HSE06 for the gap that is marked so", "program": "dft", "known_error": "In our tests its exfoliation energies lay within the wide scatter of measurements for three crystals and 35% under the one measurement for a fourth, the gaps of 11 monolayers were on average a fifth narrower than tunnelling spectra give on a substrate (which itself narrows them), and the ionisation energies of three dichalcogenides were within 0.15 eV of the usual values on a substrate, so that with the narrow gaps their affinities came out 0.4 to 0.6 eV too large, while wide-gap BN's ionisation energy was 1.5 eV too small. Those tests were all without HSE06."}, "notes": ["The layer's other figures leave out spin–orbit coupling.", "The shortest contact between the crystal's layers is Se–Se.", "The layer was relaxed with about 14 Å of vacuum between its images, keeping its symmetry, and wasn't tested for distortions or unstable vibrations. Its cell is converged to about 0.3% by its stress, with any steps made between relaxations in fixed cells.", "The space group and the ground state are the bulk crystal's, as are the sizes of the errors in the later notes, though their warnings about the method hold for the layer too.", "The remaining notes are on the crystal's structure and ground state.", "The ground state's two gaps alone don't show whether spin–orbit coupling has inverted the bands.", "Without spin–orbit coupling, the gap in r²SCAN+rVV10 of a compound of Pb, Bi or Po can be far wider than the real one, as it is in PbTe and Bi₂Te₃.", "With spin–orbit coupling a gap in r²SCAN+rVV10 is usually too narrow, unless the bands are inverted, so it needn't be nearer the real one than the gap without."], "caution": "Some of these results are doubtful; see the notes after them.", "values": {"exfoliation_energy_meV_per_Å2": 18.8, "exfoliation_energy_meV_per_atom": 40, "layer_band_gap_eV": 0.81, "layer_gap_is_direct": false, "layer_least_direct_gap_eV": 1.08, "layer_valence_top_at": "a point 0.2 of the way from Γ to K", "layer_conduction_bottom_at": "Γ", "layer_band_gap_hse06_eV": 0.99, "layer_band_gap_with_spin_orbit_eV": 0.37, "layer_ionisation_energy_eV": 5.76, "layer_electron_affinity_eV": 4.94, "layer_magnetic_order": "none", "layer_thickness_between_outermost_nuclei_Å": 10.5, "layer_strain_when_freed_percent": -0.3, "layer_spacing_in_the_crystal_Å": 13.23, "shortest_contact_between_layers_Å": 3.67}, "structure": {"free_layer": {"layer_group_in_its_standard_setting": "p-3m1", "cell": {"a": 4.155, "b": 4.155, "gamma": 120.0}, "columns": ["element", "x", "y", "height_Å"], "atoms": [["Bi", 0.6667, 0.3333, -3.716], ["Bi", 0.3333, 0.6667, 3.716], ["Sn", 0.0, 0.0, 0.0], ["Se", 0.0, 0.0, -5.251], ["Se", 0.3333, 0.6667, -1.762], ["Se", 0.6667, 0.3333, 1.762], ["Se", 0.0, 0.0, 5.251]], "relaxed_in": "r²SCAN+rVV10"}, "bulk_crystal": {"cell": {"a": 4.168, "c": 39.7}, "sites": [["Bi", "6c", 0, 0, 0.4265], ["Sn", "3a", 0, 0, 0], ["Se", "6c", 0, 0, 0.1318], ["Se", "6c", 0, 0, 0.2892]], "relaxed_in": "r²SCAN+rVV10", "starting_structure": "a calculated one, made by putting other elements into a structure from the Materials Project or the Crystallography Open Database and relaxing it with the learned potential PET-OMat"}}, "ground_state": {"method": "r²SCAN+rVV10", "program": "dft", "energy_above_hull_meV_per_atom": 10, "magnetic_order": "none"}, "notes_on_the_results": {"notes": ["Where the edges lie is less sure than the gap, since other valleys may come close.", "In HSE06, by the DFT code, at the same positions and without spin–orbit coupling, the layer's gap is 0.99 eV, indirect by 0.26 eV. The crystal's gap in HSE06 is 0.74 eV.", "In the DFT code's r²SCAN+rVV10, the layer's gap is 0.37 eV with spin–orbit coupling and 0.81 eV without. The gaps alone don't show whether it has inverted the bands."]}, "run_times": {"this_property": ["r²SCAN+rVV10 single point, 7 runs (7 atoms): from 7 s (36 k-points, cell with vacuum) to 20 s (192 k-points) on 4 vCPUs, summing to 91 s.", "r²SCAN+rVV10 single point (7 atoms, 192 k-points): 7 s on 16 vCPUs (AMD EPYC).", "r²SCAN+rVV10 relaxation in a fixed cell, 3 runs (7 atoms, 64 k-points, cell with vacuum, 5 steps): 7 to 13 s each on 4 vCPUs, summing to 28 s.", "r²SCAN+rVV10 single point with band energies, 2 runs (7 atoms, 64 k-points, bands at 72 k-points, cell with vacuum): 8 to 15 s each on 16 vCPUs (AMD EPYC).", "r²SCAN+rVV10 single point with band energies, 4 runs (7 atoms, 64 k-points, cell with vacuum): from 12 s (bands at 19 k-points) to 22 s (bands at 38 k-points) on 4 vCPUs (AMD EPYC), summing to 63 s.", "HSE06 single point with band energies, 2 runs (7 atoms, bands at 6 k-points): 25 s (100 k-points) and 64 s (98 k-points, cell with vacuum) on 16 vCPUs (AMD EPYC).", "r²SCAN+rVV10+SOC single point with band energies, 2 runs (7 atoms, 36 k-points, cell with vacuum): 13 s (with a search for the band edges over many further k-points) and 14 s (bands at 10 k-points) on 16 vCPUs (AMD EPYC).", "Together these used 51 vCPU-minutes."]}}